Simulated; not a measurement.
{"material": "A free film of monoclinic (P2₁/c) HfO2 with (110) faces, 8 layers of cations thick, at its crystal's own lattice, with 1 × (3 O replaced by 2 N) on each face of the cell", "series": ["A free film of monoclinic (P2₁/c) HfO2 with (110) faces, 8 layers of cations thick, at its crystal's own lattice, with both faces ended alike. What changes is the ending.", "A free film of HfO2 with faces that come from the fluorite cube's {110}, 8 layers of cations thick, at its crystal's own lattice, with 1 × (3 O replaced by 2 N) on each face of the cell. What changes is the phase and its face.", "A free film of a compound in the phase monoclinic (P2₁/c) with (110) faces, 8 layers of cations thick, at its crystal's own lattice, with 1 × (3 O replaced by 2 N) on each face of the cell. What changes is the compound."], "method": "Plane-wave PAW DFT in VASP 6.6.1, with static nuclei and a 600 eV cutoff, on a neutral periodic film of Hf16O26N4 with 14 Å of vacuum and a dipole correction. It was cut from the crystal's r²SCAN+rVV10 structure (indexed on a cell of 5.087, 5.183 and 5.249 Å at 90.0°, 99.3° and 90.0°), with a face of 5.249 × 7.262 Å at 96.5°. Energies are on a 2×1 k-mesh that is shifted off Γ. Levels are on a 2×2 one with Γ, which can miss a band's edge, and so are HSE06's energies, as differences from r²SCAN+rVV10's. One-shot HSE06 is HSE06's energy and levels on r²SCAN+rVV10's orbitals, without self-consistency. There is no vibrational energy, substrate or electrode. The learned potential PET-MAD, with an electrostatic term of ours, relaxed 718 arrangements of a face on 2 cuts of the crystal, with the inside held, and then 39 whole films. It also relaxed 3 starts made from the forms that like films take at another thickness or strain, in a smaller cell or in a like compound. With steps from PET-MAD, r²SCAN+rVV10 relaxed 4 structures, and this is the lowest that keeps the phase. The others ended +0.21, +0.43 and +0.68 eV from it. No larger cell was searched, and no other phase unless this film or a like one fell into it. Every atom was free, with no symmetry. The other functionals' values are single points on that structure and on its crystal's. By our own marks, a film keeps its phase if at most a twentieth of its middle layers' bonds break, as few are new, and as vectors they lie within 0.42 Å of the crystal's on average. A bond that moves by over 1.2 Å counts as broken.", "known_errors": ["We have no measured energy for this sort of ending.", "The crystals' ionisation energies in HSE06, one-shot or self-consistent, against 9 from photoemission on oxides and GaN: 7% off on average (our mark is 10%), and 3 are too large in size; the changes between them are 71% off (mark 50%), and 24 of 27 go the right way. This missed our marks.", "A search with twice the effort, from another seed, found a lower form, by over 0.02 J/m², in 3 of 34 films with an ending or moved ions that keep their phase. The largest gain was 0.09 J/m², or 8% of their mean surface energy.", "The records give the forms so found, but a film with no such start may have missed as much.", "In PBEsol, Quantum ESPRESSO's energies for each area differ from VASP's by 1.1% on average, in 82 of our bare films.", "On average over the 348 of our bare HfO2 films that had both, one-shot HSE06 differs from self-consistent HSE06 by 0.3% in the energy for each area, +0.05 eV (+0.6%) in the ionisation energy and +0.13 eV (+2.5%) in the gap.", "Another code, our DFT code, with its own PAW files, puts the polar, antipolar and tetragonal crystals' r²SCAN+rVV10 energies over the monoclinic's within 2.1 meV per cation of VASP's, and within 3.5%."], "thickness_at_the_crystal's_density_nm": 1.44, "r²SCAN+rVV10_phase": "Of the 78 bonds that its middle has as cut, it has broken 0, and it has made 0 new. As vectors they lie 0.13 Å from the crystal's. The coordination there is 6.7. So it keeps its phase.", "energies": {"about": "The film's energy over that of its crystal and the gases, for the area of its two faces, so it's their mean. The cell takes up 4 NH3 and gives off 6 H2O, as free molecules at 0 K.", "surface_energy_J_per_m2": {"r²SCAN+rVV10": 4.081, "r²SCAN": 3.802, "PBEsol": 3.483, "LDA": 3.852, "one-shot HSE06": 3.466, "HSE06": 3.459, "spread_as_percent_of_the_main_value": 15}, "the_compound's_usual_phase": "monoclinic (P2₁/c)", "the_film's_energy_over_that_phase's_crystal_and_the_gases_meV_per_cation": {"r²SCAN+rVV10": 1205.9, "r²SCAN": 1123.5, "PBEsol": 1029.0, "LDA": 1138.3, "one-shot HSE06": 1024.1, "HSE06": 1022.2}, "coverage": "2.64 × (3 O replaced by 2 N) per nm²", "energy_of_the_change_from_the_bare_film_eV": {"for": "each (3 O replaced by 2 N)", "r²SCAN+rVV10": 5.155, "r²SCAN": 5.058, "PBEsol": 4.615, "LDA": 5.043, "one-shot HSE06": 4.61, "HSE06": 4.609, "methods_agree_on_the_sign": "yes"}}, "r²SCAN+rVV10_stress": {"about": "The film's stress beyond its crystal's, as the mean of its two faces. It's positive where a face would shrink, and x is along the cell's first axis.", "surface_stress_N_per_m": {"xx": -1.4, "yy": 1.92, "xy": -0.08}}, "levels_eV": {"the_top's_vacuum_over_the_bottom's": {"r²SCAN+rVV10": 0.0, "r²SCAN": 0.0, "PBEsol": 0.0, "LDA": 0.0, "HSE06": 0.0}, "about_the_edges": "Against the vacuum beside each face. The film's own edges are its last filled and first empty levels, wherever in the film they lie. The crystal's edges are those of the bulk, placed by the mean potential at the middle layers' cations, so they leave out surface states and confinement.", "the_film's_own_edges": {"r²SCAN+rVV10": {"top": {"ionisation_energy": 5.59, "electron_affinity": 1.84}, "bottom": {"ionisation_energy": 5.59, "electron_affinity": 1.84}, "gap": 3.75}, "one-shot HSE06": {"top": {"ionisation_energy": 6.09, "electron_affinity": 1.55}, "bottom": {"ionisation_energy": 6.1, "electron_affinity": 1.56}, "gap": 4.54}, "HSE06": {"top": {"ionisation_energy": 6.02, "electron_affinity": 1.56}, "bottom": {"ionisation_energy": 6.03, "electron_affinity": 1.57}, "gap": 4.46}}, "the_crystal's_edges": {"r²SCAN+rVV10": {"top": {"ionisation_energy": 6.26, "electron_affinity": 1.71}, "bottom": {"ionisation_energy": 6.26, "electron_affinity": 1.71}, "gap": 4.56}, "one-shot HSE06": {"top": {"ionisation_energy": 7.0, "electron_affinity": 1.24}, "bottom": {"ionisation_energy": 7.0, "electron_affinity": 1.25}, "gap": 5.75}, "HSE06": {"top": {"ionisation_energy": 6.89, "electron_affinity": 1.23}, "bottom": {"ionisation_energy": 6.89, "electron_affinity": 1.23}, "gap": 5.65}}, "change_in_the_crystal's_ionisation_energy_from_the_bare_film_as_the_faces'_mean": {"r²SCAN+rVV10": 0.07, "one-shot HSE06": 0.07, "HSE06": 0.04, "methods_agree_on_the_sign": "too close to tell"}}, "r²SCAN+rVV10_structure": {"about": "Coordinations are Hoppe's effective ones, with their weighted bond lengths. An anion's charge is Bader's, with its hydrogens'. A face's anions are those down to 1.2 Å under its outer layer of cations.", "space_group_within_0.05_A": "P-1", "its_cut_leaves_two_like_faces": true, "the_crystal": {"coordination": 6.8, "bond_A": 2.125, "bader_charge_e": 2.65, "anions": ["4 O on 3 cations at 2.08 Å, -1.30 e", "4 O on 4 cations at 2.19 Å, -1.35 e"]}, "layers_of_cations_from_the_top": {"coordination": [4.9, 6.4, 6.8, 6.6, 6.6, 6.8, 6.4, 4.9], "bond_A": [2.062, 2.137, 2.131, 2.123, 2.123, 2.131, 2.138, 2.062], "bader_charge_e": [2.45, 2.57, 2.64, 2.65, 2.65, 2.64, 2.57, 2.45]}, "spacings_between_them_A": [1.351, 2.131, 1.483, 2.132, 1.483, 2.131, 1.351], "their_changes_from_the_crystal's_percent": [-10.2, 1.4, -1.4, 1.4, -1.4, 1.4, -10.2], "each_face's_anions_and_any_foreign_ones_inside": {"top": ["1 N on 3 cations at 2.14 Å, -1.75 e", "3 O on 3 cations at 2.10 Å, -1.31 e"], "bottom": ["1 N on 3 cations at 2.14 Å, -1.75 e", "3 O on 3 cations at 2.10 Å, -1.31 e"], "inside": ["2 N on 4 cations at 2.15 Å, -1.75 e"]}, "cell_A": [[5.249, 0.0, 0.0], [-0.822, 7.215, 0.0], [0.0, 0.0, 27.1]], "fractional_positions": {"O": "0.3191 0.5053 0.7421; 0.8390 0.5232 0.7368; 0.6954 0.2359 0.6885; 0.2227 0.3281 0.6625; 0.8919 0.7198 0.6582; 0.9741 0.0416 0.6067; 0.4750 0.0415 0.6053; 0.6021 0.4391 0.6037; 0.1301 0.5271 0.5787; 0.8264 0.7638 0.5551; 0.3385 0.8529 0.5317; 0.9828 0.2434 0.5277; 0.4847 0.2521 0.5239; 0.5473 0.5517 0.4761; 0.0492 0.5603 0.4723; 0.6935 0.9508 0.4683; 0.2056 0.0399 0.4449; 0.9020 0.2767 0.4213; 0.4300 0.3647 0.3963; 0.5571 0.7622 0.3947; 0.0580 0.7622 0.3933; 0.1402 0.0840 0.3419; 0.8094 0.4758 0.3375; 0.3367 0.5679 0.3115; 0.1930 0.2806 0.2632; 0.7129 0.2986 0.2579", "N": "0.9952 0.9975 0.7282; 0.4015 0.7642 0.6680; 0.6305 0.0396 0.3321; 0.0369 0.8064 0.2718", "Hf": "0.0360 0.2876 0.7249; 0.1133 0.7378 0.7201; 0.5689 0.5058 0.6804; 0.7150 0.9735 0.6650; 0.1758 0.7991 0.5996; 0.2558 0.2723 0.5885; 0.7022 0.0138 0.5412; 0.7843 0.4897 0.5375; 0.2478 0.3140 0.4625; 0.3298 0.7900 0.4588; 0.7762 0.5314 0.4115; 0.8563 0.0046 0.4004; 0.3170 0.8303 0.3351; 0.4632 0.2980 0.3196; 0.9188 0.0661 0.2799; 0.9960 0.5163 0.2751"}}, "run_times": ["a crystal's r²SCAN+rVV10 relaxation in VASP, with steps from PET-MAD, 3 runs (12 to 24 atoms): 415 to 482 s each on 16 vCPUs (AMD EPYC).", "a search of the faces with the learned potential PET-MAD, 7 runs (46 to 48 atoms): 143 to 274 s each on 16 vCPUs (AMD EPYC, Intel Xeon).", "a film's r²SCAN+rVV10 relaxation in VASP, with steps from PET-MAD, 5 runs (46 to 48 atoms): 309 to 497 s each on 16 vCPUs (AMD EPYC, Intel Xeon).", "relaxations with the learned potential PET-MAD, 5 runs (46 to 48 atoms): 19 to 106 s each on 8 vCPUs (AMD EPYC, Intel Xeon).", "a film's single points in VASP, in r²SCAN+rVV10, r²SCAN, PBEsol and the LDA, with Bader's charges by critic2, 2 runs (46 to 48 atoms): 488 to 893 s each on 16 vCPUs (AMD EPYC).", "a film's one-shot HSE06 single point in VASP, after one in r²SCAN+rVV10, 2 runs (46 to 48 atoms): 587 to 683 s each on 16 vCPUs (AMD EPYC).", "a film's HSE06 single point in VASP, after one in r²SCAN+rVV10, 2 runs (46 to 48 atoms): 2,405 to 4,843 s each on 32 vCPUs (Intel Xeon).", "a crystal's single points in VASP, in r²SCAN+rVV10, r²SCAN, PBEsol and the LDA, with Bader's charges by critic2 (12 atoms): 161 s on 8 vCPUs (AMD EPYC).", "a crystal's one-shot HSE06 single point in VASP, after one in r²SCAN+rVV10, 2 runs (12 atoms): 135 to 168 s each on 8 vCPUs (AMD EPYC).", "a crystal's HSE06 single point in VASP, after one in r²SCAN+rVV10, 2 runs (12 atoms): 583 to 1,142 s each on 32 vCPUs (AMD EPYC).", "a crystal's single points in VASP, in r²SCAN+rVV10, r²SCAN, PBEsol and the LDA, with Bader's charges by critic2 (12 atoms): 176 s on 16 vCPUs (AMD EPYC).", "a crystal's r²SCAN+rVV10 relaxation in VASP, with steps from PET-MAD, 6 runs (12 atoms): 264 to 519 s each on 8 vCPUs (AMD EPYC).", "a molecule's r²SCAN+rVV10 relaxation in VASP, and its single points in the other functionals, 2 runs (3 to 4 atoms): 344 to 457 s each on 16 vCPUs (AMD EPYC, Intel Xeon)."]}